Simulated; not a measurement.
{"formula": "YCl3", "space_group": "P-31c", "property": "effective masses", "method": {"name": "r²SCAN+rVV10 without spin–orbit coupling or phonons, as the bare bands' conductivity masses, averaged over each edge's carriers at 300 K", "program": "The DFT code and BoltzTraP2 26.3.1", "known_error": "In our tests against HSE06 with spin–orbit coupling, r²SCAN's mean masses were 8% off for the electrons of 12 semiconductors and 13% off for the holes of nine, which were mostly too light."}, "notes": ["A carrier's mass is the harmonic mean over directions.", "The distance to the next band is the least at one k-point, among the states within 0.1 eV of the edge.", "The remaining notes are on the crystal's structure and ground state.", "The gap of a halide in r²SCAN+rVV10 is typically 25 to 35% too narrow, by our tests."], "values": {"electron_mass_mₑ": 2.6, "electron_masses_by_direction_mₑ": {"in the ab plane": 2.0, "along c": 6.1}, "electron_density_of_states_mass_mₑ": 6.6, "effective_density_of_conduction_states_at_300_K_per_cm3": 4.2e+20, "conduction_bottom_at": "M", "distance_to_the_next_conduction_band_eV": 0.0, "hole_mass_mₑ": 1.9, "hole_masses_by_direction_mₑ": {"in the ab plane": 4.4, "along c": 0.91}, "hole_density_of_states_mass_mₑ": 2.8, "effective_density_of_valence_states_at_300_K_per_cm3": 1.1e+20, "valence_top_at": "Γ", "distance_to_the_next_valence_band_eV": 0.13}, "structure": {"cell": {"a": 6.829, "c": 11.842}, "sites": [["Y", "2a", 0, 0, 0.25], ["Y", "2c", "1/3", "2/3", 0.25], ["Cl", "12i", 0.0254, 0.3335, 0.1259]], "relaxed_in": "r²SCAN+rVV10", "starting_structure": "a calculated one from the Open Quantum Materials Database"}, "ground_state": {"method": "r²SCAN+rVV10", "program": "dft", "energy_above_hull_meV_per_atom": 29, "magnetic_order": "none"}, "notes_on_the_results": {"notes": ["The remaining notes are on the crystal's structure and ground state.", "The crystal lies 29 meV per atom above another structure of this formula, one from our own calculations in space group Cmcm."]}, "run_times": {"this_property": ["r²SCAN+rVV10 single point with band energies, 5 runs (16 atoms, 32 k-points): from 9 s (bands at 24 k-points) to 34 s (bands at 320 k-points) on 16 vCPUs, summing to 84 s.", "BoltzTraP2, band interpolation and Boltzmann transport (16 atoms, 16 bands, 310 irreducible k-points): 4 s on 4 vCPUs (AMD EPYC).", "Together these used 23 vCPU-minutes."]}}